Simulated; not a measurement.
{"formula": "Cs2GeS3", "space_group": "C2/m", "property": "refractive index and optical absorption", "method": {"name": "r²SCAN+rVV10 by independent particles, moved to HSE06's gap, without excitons, local fields, phonons or spin–orbit coupling", "program": "dft", "known_error": "In our tests on 54 crystals with direct gaps over 1.2 eV, it missed the refractive index measured below the gap by 3% on average, while Abbe numbers were about a quarter too high, and absorption near the edge was often only half the measured."}, "notes": ["The onsets share the error of HSE06's gap. In our tests on 150 semiconductors to which it gave 1 to 4 eV, HSE06 missed the measured gap by 0.3 eV on average, and was up to about 1 eV too narrow in ionic ones.", "Coordinates of k are in the reciprocal axes of the conventional cell.", "The remaining notes are on the crystal's structure and ground state.", "The gap in r²SCAN+rVV10 is typically 20 to 30% too narrow, by our tests."], "values": {"refractive_index_at_long_wavelengths": 1.96, "electronic_permittivity": 3.82, "refractive_index_at_589_nm": 2.02, "refractive_index_at_589_nm_by_polarisation": {"along b": 1.93, "at 16° from a": 2.05, "at 50° from c": 2.07}, "birefringence_at_long_wavelengths": 0.114, "birefringence_at_589_nm": 0.135, "abbe_number": 21, "onset_of_direct_absorption_at_1_per_μm_eV": 3.84, "onset_above_band_gap_eV": 0.29, "onset_of_direct_absorption_at_10_per_μm_eV": 4.33, "direct_absorption_at_589_nm_per_μm": 0, "efficiency_of_an_ideal_solar_cell_0.5_μm_thick_by_direct_absorption_percent": 0.3}, "structure": {"cell": {"a": 13.686, "b": 7.159, "c": 9.911, "beta": 124.47}, "sites": [["Cs", "4i", 0.0798, 0, 0.3576], ["Cs", "4i", 0.2996, 0, 0.1834], ["Ge", "4i", 0.3847, 0, 0.8189], ["S", "4g", 0, 0.2659, 0], ["S", "4i", 0.2111, 0, 0.7753], ["S", "4i", 0.3913, 0, 0.6065]], "relaxed_in": "r²SCAN+rVV10", "starting_structure": "a calculated one from the Open Quantum Materials Database"}, "ground_state": {"method": "r²SCAN+rVV10", "program": "dft", "energy_above_hull_meV_per_atom": 0, "magnetic_order": "none"}, "notes_on_the_results": {"notes": ["Every transition is moved up by 0.77 eV, which makes the least direct gap 3.66 eV, as in HSE06. The band gap in HSE06 is 3.55 eV, and without phonons nothing is absorbed between the two.", "The transition across r²SCAN+rVV10's least direct gap, at the zone-boundary point k = (1, 0, −0.5), is forbidden or nearly so: its Kane energy 2|p|²/m is under 0.01 eV. The first transition at that point whose mean Kane energy is 1 eV or more lies 2.16 eV higher.", "Some polarisation reaches 1 per μm at 3.78 eV, and at 3.92 eV all of them do, a spread of 0.14 eV. The first polarisation lies at 5° from c and the last along b, 90° apart.", "Up to 11 eV, the mean ε₂, smoothed by 0.1 eV, has peaks of 2.8 at 5.3 eV, 4.6 at 6.3 eV, 7.7 at 7.4 eV and 5.7 at 8.5 eV.", "The remaining notes are on the crystal's structure and ground state.", "The crystal's relaxation began in space group P-1 with 12 atoms in the primitive cell, and ended within 0.03 Å of the higher symmetry of space group C2/m."]}, "run_times": {"this_property": ["HSE06 single point with band energies (12 atoms, 36 k-points, bands at 7 k-points): 26 s on 32 vCPUs (Intel Xeon).", "r²SCAN+rVV10 single point with independent-particle optics (12 atoms, 48 k-points, 119 bands, k·p interpolation between the k-points): 38 s on 16 vCPUs (Intel Xeon).", "r²SCAN+rVV10 single point with independent-particle optics (12 atoms, 48 k-points, 1 k-point for the optics, 29 empty bands): 12 s on 16 vCPUs (Intel Xeon).", "Together these used 27 vCPU-minutes."]}}